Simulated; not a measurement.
{"formula": "PbCo3(P2O7)2", "space_group": "P2_1/c", "property": "altermagnetism and spin splitting", "method": {"name": "r²SCAN+U (U = 2.3 eV on Co)", "program": "dft", "known_error": "Its classing of a given order agreed with a second analysis for all 137 antiferromagnets in our tests, and r²SCAN overstated the largest splitting by 40% in the one metal that we set against photoemission (Yang et al., arXiv:2405.12575)."}, "notes": ["The remaining notes are on the crystal's structure and ground state.", "In our tests on oxides, the gap in r²SCAN with a U missed measured ones by 0.5 eV on average, and was about as often too wide as too narrow.", "r²SCAN+U can choose the wrong magnetic order, or give one to a crystal that really has none."], "structure": {"cell": {"a": 7.501, "b": 7.766, "c": 9.556, "beta": 112.15}, "sites": [["Pb", "2a", 0, 0, 0], ["Co", "2b", 0.5, 0, 0], ["Co", "4e", 0.3146, 0.1252, 0.4728], ["P", "4e", 0.1048, 0.0562, 0.7014], ["P", "4e", 0.3898, 0.7035, 0.1948], ["O", "4e", 0.0974, 0.5177, 0.8072], ["O", "4e", 0.1241, 0.1748, 0.5825], ["O", "4e", 0.1842, 0.6298, 0.1799], ["O", "4e", 0.2313, 0.1172, 0.8625], ["O", "4e", 0.3469, 0.6246, 0.6137], ["O", "4e", 0.4734, 0.5775, 0.1137], ["O", "4e", 0.4989, 0.2104, 0.1349]], "relaxed_in": "r²SCAN+U (U = 2.3 eV on Co)", "starting_structure": "a calculated one from the Materials Project"}, "values": {"is_altermagnet": true, "largest_spin_moment_within_a_sphere_μB": 2.65, "wave_type": "d", "mean_splitting_in_the_top_1_eV_of_filled_states_eV": 0.014, "mean_splitting_in_the_bottom_1_eV_of_empty_states_eV": 0.008, "largest_splitting_in_those_filled_states_eV": 0.104, "is_clearly_below_other_sorts_of_order": true, "best_other_order_less_best_altermagnet_meV_per_magnetic_atom": 0.9}, "ground_state": {"method": "r²SCAN+U", "program": "dft", "energy_above_hull_meV_per_atom": 0, "magnetic_order": "antiferromagnetic"}, "notes_on_the_results": {"notes": ["In the calculated order, spins are parallel out to 3.27 Å, and opposed in all of the Co1–Co2 pairs at 4.79 Å and in none at 5.03 Å. An element's sites are numbered as they come in the structure. The real crystal's pattern can be another.", "It is an altermagnet, of d-wave type. No translation or inversion takes one spin's atoms to the other's, but a twofold screw rotation does. So the two spins' bands are split, with a sign that changes across two surfaces through Γ. Of the orders that were searched, the best that isn't an altermagnet lies 0.9 meV per Co higher. That compares the best order of each sort on the structure and k-points of the search's rougher runs, and so leaves out what each gains by relaxing. An order that alternates from cell to cell is no altermagnet. For each of the 7 distinct ways to double the cell, the one that is most like this order was also run, with no atom moved from this order's own relaxed structure. The lowest of those, which alternates across the (100) planes, lies 0.9 meV per Co higher. The energy that is given for the best other order counts the lowest of the doubled cells too.", "The splittings leave out spin–orbit coupling, and are between each band and the same band of the other spin at its k-point. A mean splitting is over a mesh of 251 k-points that is skewed to keep off the planes where symmetry allows no splitting. The largest splitting found in the top 1 eV of the filled states is 0.10 eV, between −1.08 and −0.98 eV from the valence top, at a point near k = (0.21, 0.3, −0.13). Bands are paired in order of energy, which understates a splitting where they cross. Here k is in the reciprocal axes of the conventional cell."]}, "run_times": {"this_property": ["r²SCAN+U single point with band energies (44 atoms, 80 k-points, bands at 125 k-points, spin-polarised): 2.0 min on 16 vCPUs (AMD EPYC).", "r²SCAN+U single point, 8 runs (spin-polarised): from 48 s (44 atoms, 48 k-points) to 1.9 min (88 atoms, 24 k-points) on 16 vCPUs (AMD EPYC), summing to 12 min.", "Together these used 3.7 vCPU-hours."]}}